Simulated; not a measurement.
{"formula": "KHSiO3", "space_group": "Cmce", "property": "refractive index and optical absorption", "method": {"name": "r²SCAN by independent particles, moved to HSE06's gap, without excitons, local fields, phonons or spin–orbit coupling", "program": "dft", "known_error": "In our tests on 54 crystals with direct gaps over 1.2 eV, it missed the refractive index measured below the gap by 3% on average, while Abbe numbers were about a quarter too high, and absorption near the edge was often only half the measured."}, "notes": ["The onsets share the error of HSE06's gap. In our tests on 19 crystals other than halides to which it gave over 6 eV, HSE06 missed the measured gap, mostly an edge of absorption, by 0.65 eV on average, and was usually too narrow.", "The remaining notes are on the crystal's structure and ground state.", "The gap in r²SCAN is typically 20 to 30% too narrow, by our tests."], "values": {"refractive_index_at_long_wavelengths": 1.53, "electronic_permittivity": 2.34, "refractive_index_at_589_nm": 1.54, "refractive_index_at_589_nm_by_polarisation": {"along a": 1.52, "along b": 1.57, "along c": 1.52}, "birefringence_at_long_wavelengths": 0.053, "birefringence_at_589_nm": 0.054, "abbe_number": 79, "onset_of_direct_absorption_at_1_per_μm_eV": 7.24, "onset_above_band_gap_eV": 0.61, "onset_of_direct_absorption_at_10_per_μm_eV": 8.41, "direct_absorption_at_589_nm_per_μm": 0, "efficiency_of_an_ideal_solar_cell_0.5_μm_thick_by_direct_absorption_percent": 0.0}, "measured": ["Measured on K2Si2O5(H2O) (phase not stated): refractive index 1.5 (at 589 nm, middle principal value).", "Measured on K2Si2O5(H2O) (phase not stated): size of the birefringence 0.03 (at 589 nm)."], "structure": {"cell": {"a": 11.537, "b": 9.622, "c": 11.221}, "sites": [["K", "8e", 0.25, 0.2378, 0.25], ["K", "8f", 0, 0.1806, 0.5424], ["H", "8c", 0.25, 0.25, 0], ["H", "8f", 0, 0.1659, 0.3092], ["Si", "8d", 0.1976, 0, 0], ["Si", "8f", 0, 0.0161, 0.8152], ["O", "8f", 0, 0.0606, 0.3149], ["O", "8f", 0, 0.1789, 0.8004], ["O", "16g", 0.1131, 0.0469, 0.1122], ["O", "16g", 0.2273, 0.1346, 0.5339]], "relaxed_in": "r²SCAN", "starting_structure": "a measured one from the Crystallography Open Database"}, "ground_state": {"method": "r²SCAN", "program": "dft", "energy_above_hull_meV_per_atom": 0, "magnetic_order": "none"}, "notes_on_the_results": {"notes": ["Every transition is moved up by 1.12 eV, which makes the least direct gap 6.72 eV, as in HSE06. The band gap in HSE06 is 6.63 eV, and without phonons nothing is absorbed between the two.", "The transition across r²SCAN's least direct gap, at Γ, is forbidden or nearly so: its Kane energy 2|p|²/m is under 0.01 eV. The first transition at that point whose mean Kane energy is 1 eV or more lies 1.05 eV higher.", "Direct absorption that is under 1 per μm, but can still matter in a thick piece, begins at the least direct gap of 6.72 eV.", "Some polarisation reaches 1 per μm at 7.08 eV, and at 7.44 eV all of them do, a spread of 0.36 eV. By axis, it is first reached at 7.44 eV along a, 7.08 eV along b and 7.25 eV along c.", "Up to 14 eV, the mean ε₂, smoothed, has a peak of 2.5 at 10.8 eV."]}, "run_times": {"this_property": ["HSE06 single point with band energies (48 atoms, 8 k-points, bands at 4 k-points): 54 s on 16 vCPUs (AMD EPYC).", "r²SCAN single point with independent-particle optics, 2 runs (48 atoms, 32 k-points): 21 s (1 k-point for the optics, 95 empty bands) and 4.6 min (146 empty bands) on 16 vCPUs (AMD EPYC).", "Together these used 94 vCPU-minutes."]}}